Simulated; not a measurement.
{"formula": "TbNi9In2", "space_group": "P4/mbm", "property": "magnetic ground state among collinear orders", "method": {"name": "r²SCAN", "program": "our DFT code", "known_error": "On metals of V to Ni other than oxides and halides in our tests, it told rightly whether a magnet has a net moment or is an antiferromagnet in 82 of 96, made strong magnets' net moments 14% too large on average, and gave moments to 13 of 22 that have no magnetic order. Its competing phases and elements may have used any of our builds. Put on one zero, their energies agreed within 0.13 meV per atom in nine of ten, but about one magnetic run in fifty ended in another state."}, "notes": ["The moments are spins alone, and a site's is that within a sphere whose radius is about 0.4 of its atom's shortest bond.", "A label such as Ni1 counts that element's sites, in the structure's order.", "Tb is calculated as trivalent, with its 4f electrons held in the core, so their moment and levels are left out. Its PAW file is pslibrary's, regenerated with an added f projector that was set by agreement with VASP.", "Plain r²SCAN's moments in the antiferromagnetic metals that we tested were about right where the measured ones are large, but 1 to 2 μB too high where those are about 2 μB or less. Plain r²SCAN also gives moments, small or large, to many metals that have no magnetic order."], "caution": "Some of these results are doubtful; see the notes after them.", "values": {"magnetic_order_without_4f_moments": "antiferromagnetic", "kind_of_order_is_decided_in_this_method": true, "net_moment_without_4f_moments_μB_per_formula_unit": 0.0, "site_moments_without_4f_moments_μB": {"Ni1": [0.53, -0.53], "Ni2": [0.63, -0.63], "Ni3": [0.46, -0.46]}, "list_of_orders": [{"order": "the ground state's order (spins opposed in none of the Ni3–Ni3 pairs at 2.39 Å, all at 2.43 Å, none of the Ni2–Ni2 pairs at 2.50 Å, none of the Ni1–Ni3 pairs at 3.92 Å and all of the Ni1–Ni1 pairs at 4.82 Å)", "energy_meV_per_magnetic_atom": -9.7}, {"order": "parallel spins", "energy_meV_per_magnetic_atom": 0}, {"order": "spins opposed in none of the Ni3–Ni3 pairs at 2.39 Å, all at 2.43 Å, half of the Ni2–Ni2 pairs at 2.50 Å, none of the Ni1–Ni3 pairs at 3.92 Å and all of the Ni1–Ni1 pairs at 4.82 Å (0.5 μB on only 7/9 of the Ni)", "energy_meV_per_magnetic_atom": 7.7}]}, "structure": {"cell": {"a": 8.144, "c": 4.843}, "sites": [["Tb", "2a", 0, 0, 0], ["Ni", "2c", 0, 0.5, 0.5], ["Ni", "8j", 0.0645, 0.2064, 0.5], ["Ni", "8k", 0.1762, 0.6762, 0.2521], ["In", "4g", 0.3753, 0.8753, 0]], "relaxed_in": "r²SCAN", "starting_structure": "a calculated one from the Materials Project"}, "ground_state": {"method": "r²SCAN", "program": "our DFT code", "energy_above_hull_meV_per_atom": 6}, "notes_on_the_results": {"notes": ["By their coarse meshes of k-points, the list's energies can be several meV off.", "Spins are parallel out to 2.40 Å, and opposed in all of the Ni3–Ni3 pairs at 2.44 Å and in none of the Ni1–Ni2 pairs at 2.45 Å. The spins form (001) layers 1.2 to 2.4 Å apart, three up and three down.", "This is the lowest state found from 20 collinear starts. The list's distances and energies, per Ni, are from rougher runs with fewer k-points, on the structure relaxed from parallel spins. With the two compared states relaxed and with the full k-points, this state lies 8.8 meV per Ni below parallel spins. The list leaves out further states, from +16.6 up."]}}